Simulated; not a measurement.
{"formula": "Bi4Ge3O12", "space_group": "I-43d", "property": "the electronic and static permittivities, Born charges and optical vibrations at Γ", "method": {"name": "the dielectric response, starting from the crystal as relaxed in r²SCANh", "program": "our DFT code", "run_in": "r²SCANh", "as_run": ["Our DFT code calculated the response to a field and the vibrations at Γ by perturbation theory in r²SCANh, for the relaxed crystal. The force constants come from a coarser k-mesh than usual, and are corrected by the change that r²SCAN shows between the two."], "by_quantity": ["birefringence: r²SCANh, of the electrons alone, at long wavelengths; in size", "refractive index: r²SCANh, of the electrons alone, at long wavelengths"], "in_general": "Perturbation theory gives the electronic permittivity and, except in most magnets, the Born charges. Where it can't take the ground state's functional, another stands in. Harmonic vibrations give the ions' part. Against measurements, r²SCAN's electronic permittivity was typically 5% off (HSE06's 2%), at worst 31% high or 66% low, and the top frequency 3%. Across 120 crystals, r²SCAN's static permittivity was typically 4% off below 20, and 21% above. Our DFT code gives the electrons' response and force constants. A repeat uses VASP. Our own scripts take slopes where runs give only forces or Berry phases, impose symmetry and sum rules, find the modes, and apply Gonze and Lee's formulas."}, "notes": ["Our DFT code calculated the response to a field and the vibrations at Γ by perturbation theory in r²SCANh, for the relaxed crystal. The force constants come from a coarser k-mesh than usual, and are corrected by the change that r²SCAN shows between the two."], "values": {"electronic_permittivity": 3.97, "static_permittivity": 14.7, "refractive_index": 1.992, "birefringence": 0, "lowest_optical_vibration_at_Γ_in_cm⁻¹": 52, "highest_vibration_at_Γ_without_the_longitudinal_shift_in_cm⁻¹": 834, "highest_vibration_at_Γ_with_the_longitudinal_shift_in_cm⁻¹": 834}, "structure": {"cell": {"a": 10.527}, "sites": [["Bi", "16c", 0.0871, 0.0871, 0.0871], ["Ge", "12a", 0.375, 0, 0.25], ["O", "48e", 0.0378, 0.1232, 0.681]], "relaxed_in": "r²SCANh", "starting_structure": "a measured one from the Crystallography Open Database"}, "notes_on_the_results": {"notes": ["Electronic permittivity ε∞, with the ions held: 3.97. Well below the gap and above the vibrations, the mean gives a refractive index of 1.992.", "Born charges in e, as means over directions: Bi +4.24 (principal values +3.50, +4.61 and +4.61), Ge +3.72, O −2.34 (principal values −3.49, −2.40 and −1.13).", "Static permittivity, with the ions free and the cell held: 14.7. Of the 10.8 that the ions add to the mean, 4.55 comes from the vibration at 150 cm⁻¹ (kinetic energy 42% O, 32% Ge and 26% Bi), 1.74 from that at 365 cm⁻¹ (70% O and 28% Ge) and 1.43 from that at 186 cm⁻¹ (70% O and 26% Ge). The lowest vibration that adds 0.1 or more is at 65 cm⁻¹ (85% Bi), and adds 1.13. The polar vibrations' mean frequency, weighted by what each adds and taken over inverse squares, is 141 cm⁻¹.", "Optical vibrations at Γ, without the longitudinal shift, run from 52 to 834 cm⁻¹, and number 111. The lowest one's kinetic energy is 79% Bi and 15% O, and the highest one's 99% O. With the field that a long polar wave brings, the polar vibrations reach 832 cm⁻¹ at most, so the highest frequency is still the 834 of one that isn't polar."]}, "run_times": {"this_calculation": ["Our DFT code, r²SCANh DFPT Γ-point phonons with their ground state (38 atoms, 2×2×2 k-mesh): 18 min on 32 vCPUs (AMD EPYC).", "Our DFT code, r²SCAN DFPT Γ-point phonons with their ground state, 2 runs (38 atoms): 3.4 min (2×2×2 k-mesh) and 6.5 min (3×3×3 k-mesh) on 16 vCPUs (AMD EPYC).", "Our DFT code, r²SCANh single point (38 atoms, 2×2×2 k-mesh): 3.1 min on 16 vCPUs (Intel Xeon).", "Our DFT code, r²SCANh DFPT permittivity and Born charges with their ground state (38 atoms, 2×2×2 k-mesh): 2.1 min on 32 vCPUs (AMD EPYC).", "Together these used 14 vCPU-hours."]}}